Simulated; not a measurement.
{"formula": "CaLa4N4", "space_group": "I4/m", "property": "magnetic moments under pressure", "method": {"name": "r²SCAN, from cells of slightly less and more volume with the shape and atoms relaxed, at 0 K", "program": "dft", "known_error": "In our tests of r²SCAN on three strongly magnetic metals, the net moment's fall with pressure was within 12% of the measured one in two of them, but three times too small in YFe₂, and in 29 crystals whose d ln m/d ln V was 1 or more, another meta-GGA found no magnetic order in half, and typically differed by a factor of two in the rest."}, "notes": ["The remaining notes are on the crystal's structure and ground state.", "r²SCAN can give a metal moments that are too large, or that the real one lacks, and can choose the wrong order."], "caution": "Some of these results are doubtful; see the notes after them.", "structure": {"cell": {"a": 8.291, "c": 5.327}, "sites": [["Ca", "2a", 0, 0, 0], ["La", "8h", 0.184, 0.385, 0], ["N", "8h", 0.0947, 0.7019, 0]], "relaxed_in": "r²SCAN", "starting_structure": "a calculated one from the Alexandria database"}, "values": {"log_moment_slope_with_log_volume": null, "hydrostatic_bulk_modulus_GPa": 80.6}, "ground_state": {"method": "r²SCAN", "program": "dft", "energy_above_hull_meV_per_atom": 33, "magnetic_order": "ferromagnetic", "kind_of_order_is_decided_in_this_method": false}, "notes_on_the_results": {"notes": ["With 2% less and more volume (steps of 0.02 in ln V), and the shape and atoms relaxed, in the same magnetic order, the pressure changes by +1.66 and −1.56 GPa, which is a bulk modulus of 80.6 GPa. Each 1% of volume changes a by 0.39% and c by 0.22%.", "The integral of the spin density's size, which is 0.11 μB per atom, changes by +1.89% when squeezed and by −0.92% when stretched. Those make no single slope, as where the spin state changes. The squeezed side alone gives a d ln m/d ln V of −0.94 and the stretched side −0.46, and neither counts as a result.", "The remaining notes are on the crystal's structure and ground state.", "The magnetic order is undecided, since a rougher run with opposed spins, which are slight within the atomic spheres, ended near or below parallel spins and wasn't followed up."]}, "run_times": {"this_property": ["r²SCAN relaxation in a fixed cell, 5 runs (9 atoms, 500 k-points, spin-polarised): from 16 s (1 step) to 31 s (5 steps) on 16 vCPUs (AMD EPYC), summing to 2.0 min."]}}